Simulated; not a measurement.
{"formula": "FePd2", "space_group": "I4/mmm", "property": "magnetic moments under pressure", "method": {"name": "r²SCAN, from cells of slightly less and more volume with the shape and atoms relaxed, at 0 K", "program": "dft", "known_error": "In our tests of r²SCAN on three strongly magnetic metals, the net moment's fall with pressure was within 12% of the measured one in two of them, but three times too small in YFe₂, and in 29 crystals whose d ln m/d ln V was 1 or more, another meta-GGA found no magnetic order in half, and typically differed by a factor of two in the rest."}, "notes": ["The remaining notes are on the crystal's structure and ground state.", "r²SCAN puts the magnetic metals Cr, Fe and Co too low in energy beside many of their compounds, so one that has been made can seem unstable, most of all where that element is among its competing phases.", "r²SCAN can give a metal moments that are too large, or that the real one lacks, and can choose the wrong order."], "caution": "The crystal's structure or ground state is in some doubt; see the notes after the results.", "structure": {"cell": {"a": 2.901, "c": 10.236}, "sites": [["Fe", "2a", 0, 0, 0], ["Pd", "4e", 0, 0, 0.3462]], "relaxed_in": "r²SCAN", "starting_structure": "a calculated one from the Alexandria database"}, "values": {"log_moment_slope_with_log_volume": 0.13, "hydrostatic_bulk_modulus_GPa": 169}, "ground_state": {"method": "r²SCAN", "program": "dft", "energy_above_hull_meV_per_atom": 5, "magnetic_order": "ferromagnetic"}, "notes_on_the_results": {"notes": ["With 2% less and more volume (steps of 0.02 in ln V), and the shape and atoms relaxed, in the same magnetic order, the pressure changes by +3.52 and −3.22 GPa, which is a bulk modulus of 169 GPa. Each 1% of volume changes a by 0.49% and c by 0.02%.", "The integral of the spin density's size, which is 1.43 μB per atom, changes by −0.26% when squeezed and by +0.27% when stretched, so d ln m/d ln V is 0.13. The net moment changes by −0.008 and +0.007 μB per formula unit.", "The remaining notes are on the crystal's structure and ground state.", "The crystal's relaxation moved far from the starting structure.", "Started from a learned potential's guess instead, DFT relaxes the crystal into another form, with space group I4/mmm and 14.15 Å³ per atom, which is 7 meV per atom lower.", "The crystal lies 5 meV per atom above another structure of this formula, one from Alexandria in space group I4/mmm too, with much the same sites."]}, "run_times": {"this_property": ["r²SCAN relaxation in a fixed cell, 7 runs (3 atoms, 6,561 k-points, spin-polarised): from 13 s (1 step) to 21 s (2 steps) on 16 vCPUs (AMD EPYC), summing to 1.8 min."]}}